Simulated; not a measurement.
{"formula": "TiRhZn", "space_group": "P-3m1", "property": "plasma frequency and Fermi velocity", "method": {"name": "r²SCAN", "program": "The DFT code and BoltzTraP2 26.3.1", "known_error": "In our tests on 28 metals, its plasma frequencies missed the measured ones by 13% in the median and were mostly too high, most of all in the magnets Fe and FeSn, at 1.7 and 2.6 times the measured."}, "notes": ["BoltzTraP2 interpolated the bands from 1676 irreducible k-points. The sums over the Fermi surface are at 300 K, without spin–orbit coupling. The plasma frequency is Drude's, unscreened. All electrons are taken to have one mean free path λ, which isn't calculated. Correlations that make electrons heavier are left out."], "values": {"plasma_frequency_eV": 3.26, "rms_fermi_velocity_1e5_m_per_s": 3.62, "resistivity_times_mean_free_path_1e-16_ohm_m2": 18.1, "lowest_plasma_frequency_eV": 2.87, "highest_plasma_frequency_eV": 3.43, "resistivity_times_mean_free_path_along_best_axis_1e-16_ohm_m2": 16.5, "resistivity_times_mean_free_path_along_worst_axis_1e-16_ohm_m2": 22.5}, "structure": {"cell": {"a": 4.361, "c": 5.253}, "sites": [["Ti", "2d", "1/3", "2/3", 0.1898], ["Rh", "2d", "1/3", "2/3", 0.7008], ["Zn", "1a", 0, 0, 0], ["Zn", "1b", 0, 0, 0.5]], "relaxed_in": "r²SCAN", "starting_structure": "a calculated one from the Open Quantum Materials Database"}, "ground_state": {"method": "r²SCAN", "program": "dft", "energy_above_hull_meV_per_atom": 26, "magnetic_order": "none"}, "notes_on_the_results": {"notes": ["The plasma frequency is 3.43 eV in the ab plane and 2.87 along c, with a root mean square of 3.26. On their own k-mesh, these sums have 0.45 states per eV and atom at the Fermi level.", "The resistivity times λ is 16.5 × 10⁻¹⁶ Ω m² in the ab plane and 22.5 along c, with a harmonic mean of 18.1."]}, "run_times": {"this_property": ["r²SCAN single point with band energies, 5 runs (6 atoms, 486 k-points): from 14 s (bands at 101 k-points) to 26 s (bands at 238 k-points) on 4 vCPUs, summing to 94 s.", "r²SCAN single point with band energies, 2 runs (6 atoms, 486 k-points): 7 s (bands at 606 k-points) and 7 s (bands at 1,676 k-points) on 16 vCPUs (AMD EPYC).", "BoltzTraP2, band interpolation and Boltzmann transport, 4 runs (6 atoms, 4 bands): from 5 s (101 irreducible k-points) to 16 s (1,676 irreducible k-points) on 4 vCPUs (AMD EPYC), summing to 32 s.", "Together these used 12 vCPU-minutes."]}}